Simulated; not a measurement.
{"material": "amorphous SiO₂/largely crystalline HfO₂ with an oxide layer of 75% Al and 25% Ac", "family": "dipole layers between amorphous silica and largely crystalline hafnia", "design": {"dopant": "Ac", "codopant": "Al", "share": 75}, "added_cations_1e14_per_cm2": {"Ac": 1.81, "Al": 5.44}, "method": "Learned potentials made this structure. NEP89 quenched the two films, and PET-MAD relaxed them, and then, with every mass set to 25 u, melted the middle of the stack at 5000 K, held it at 3200 K for 4.5 ps, cooled it to 1400 K in 9 ps and then to 100 K, and relaxed it. r²SCAN at 500 eV (PAW, Γ point, dipole correction) then relaxed it for up to 12 steps, towards 0.12 eV/Å. Atoms tagged 0 stayed where the potentials put them, and those tagged 2 moved as one body. The undoped stacks' and crystalline oxides' values were calculated beforehand in the DFT code, with the same PAW files. A threshold shift is the vacuum step of a blank, which is the same stack with a layer of HfO₂, less this stack's.", "check_against_measurements": "This method missed its check: for six elements, differences between mean shifts were 0.32 V off, where 0.25 was allowed and predicting no change gives 0.44. That supports a large change's direction, and not its size. The other quantities are unchecked. No measured shift was compared for Ac. Measured with Al alone, in other stacks: +40 mV for each 10¹⁴/cm² (Suarez-Segovia et al., IEEE Electron Device Letters), and +0.12 V for 0.56 nm of its oxide (Zheng et al., IEEE Transactions on Electron Devices, 2022).", "limits": "There is no silicon channel, gate metal or fixed charge, and the layer was put at the interface by hand. The potentials have no explicit long-range electrostatics. PET-MAD's energies favour large dipoles more than r²SCAN's do, so it probably exaggerates differences between layers. The slab's free faces can set its gap. The melt's height is fixed by an assumed volume for each oxide, which the added thickness mostly repeats.", "note": "This is one small glass. Its step scatters from glass to glass by 0.6 to 1.2 V, depending on the layer, so only the mean of many is a prediction. A state's shares are as the DFT code divides it among the atoms, and another division would give other shares.", "zero_of_the_shifts": "The blank only adds HfO₂ to HfO₂, which should shift nothing, yet its vacuum step lies 0.26 ± 0.05 V from that of the stack with no layer, for an unknown cause. So the zero of these shifts is unsure by about that much, and those from the blank were mostly more negative than the measured ones. This layer's mean shift is negative from the blank and positive from the stack with no layer, so the calculation doesn't show which way it moves a threshold.", "threshold_shift_of_all_cells_V": {"mean": -0.082, "standard_error": 0.082, "cells": 128, "mean_from_the_stack_with_no_layer": 0.183}, "r2SCAN": {"vacuum_step_hafnia_less_silica_eV": -1.806, "slab_gap_eV": 4.432, "highest_filled_state_shares": {"O": 0.95, "Si": 0.03, "Hf": 0.0, "Ac": 0.01, "Al": 0.01}, "lowest_empty_state_shares": {"O": 0.41, "Si": 0.0, "Hf": 0.58, "Ac": 0.0, "Al": 0.0}, "threshold_shift_V": 0.808, "largest_force_left_eV_per_angstrom": 0.243, "dopants": {"Ac": {"effective_coordination_number": 5.14, "oxygen_bond_angstrom": 2.513, "share_of_its_oxygens_on_Si": 0.33, "share_of_its_oxygens_on_Hf": 0.58}, "Al": {"effective_coordination_number": 4.18, "oxygen_bond_angstrom": 1.792, "share_of_its_oxygens_on_Si": 0.27, "share_of_its_oxygens_on_Hf": 0.68}}, "Si_O_Si_bridges": 43, "oxygens_on_one_Si": 10, "O_O_bonds": 0}, "structure_from_the_learned_potentials": {"cell_angstrom": [10.5, 10.5, 29.0], "elements": "O O Si Si Si Si O Si O O O Si O O O O O O O O Si Si Si Si O O O O O O O Si O O O O O O Si O Si O O O Si Si Si Si O O Si Si Si O O O Si O O O O O O Si Si Si O O O O O O Hf O O O Hf O Hf O O Hf Hf O Hf O O O O Hf O Hf Hf O O O O O O O O O O O O O O O O Hf O O Hf Hf O Hf O O O O Hf Hf Hf O Hf Hf Hf Hf O O O O O O Hf O O O O Hf Hf O O Hf O O O O Ac Al Al O O Ac O O O Al O Al Al Al O O", "tags": "01000011111001110101001001000010001001101101101111101111101100010011000011211122222122212221112211222121211111121222211212121221121122211211212111111111111111111111", "positions_angstrom": [[1.488, 1.186, 7.075], [3.922, 1.452, 10.151], [5.208, 3.607, 6.419], [2.001, 6.512, 8.64], [0.108, 1.765, 7.77], [2.524, 10.424, 6.849], [0.016, 3.506, 11.294], [9.697, 0.669, 13.737], [3.142, 3.69, 11.01], [3.85, 2.081, 12.873], [6.973, 2.215, 12.23], [10.142, 4.735, 8.07], [2.964, 9.984, 8.368], [9.44, 8.587, 10.692], [4.615, 9.478, 10.172], [4.285, 0.379, 14.983], [0.076, 7.246, 5.276], [9.091, 7.18, 12.958], [6.92, 10.474, 6.288], [5.914, 10.267, 12.76], [5.449, 0.636, 6.622], [6.545, 5.991, 6.561], [4.106, 4.866, 11.491], [3.738, 6.014, 6.284], [5.057, 3.62, 8.036], [6.468, 3.658, 10.062], [7.717, 6.801, 5.805], [5.443, 2.107, 5.942], [2.614, 6.814, 5.452], [1.752, 9.341, 5.918], [2.393, 7.108, 10.1], [5.653, 4.68, 9.099], [9.348, 0.839, 7.26], [1.266, 7.563, 7.644], [6.846, 8.279, 10.878], [9.539, 5.99, 7.249], [3.376, 6.123, 7.869], [3.9, 8.185, 12.294], [9.466, 4.638, 10.844], [9.103, 8.836, 6.391], [7.25, 0.622, 12.226], [0.081, 1.641, 9.428], [10.342, 3.314, 7.289], [9.87, 1.212, 12.199], [6.764, 3.702, 11.636], [9.23, 7.217, 6.205], [3.206, 2.118, 11.425], [8.893, 6.469, 14.418], [4.729, 5.52, 10.146], [9.109, 4.419, 9.283], [0.267, 1.932, 11.03], [4.172, 0.146, 9.247], [2.638, 7.329, 11.705], [8.132, 4.548, 11.774], [10.182, 6.065, 10.948], [3.169, 5.873, 12.357], [10.085, 7.48, 11.714], [7.96, 9.428, 8.485], [1.73, 1.482, 11.467], [7.762, 0.168, 10.785], [6.523, 4.466, 5.993], [3.907, 4.44, 5.856], [3.986, 0.092, 6.102], [7.977, 9.162, 10.127], [1.427, 7.761, 6.027], [8.323, 10.082, 7.058], [6.517, 1.902, 15.014], [5.455, 4.418, 12.39], [5.176, 6.732, 6.094], [1.083, 5.178, 8.68], [6.45, 5.825, 8.212], [5.37, 0.556, 8.241], [7.428, 1.648, 19.616], [6.343, 2.791, 18.5], [7.492, 4.256, 21.902], [0.191, 9.957, 14.088], [5.894, 9.618, 18.401], [0.338, 5.736, 17.914], [7.493, 8.037, 23.281], [0.497, 6.79, 21.699], [3.992, 4.261, 21.911], [5.743, 5.372, 22.185], [3.991, 8.04, 23.287], [4.007, 9.719, 17.614], [5.743, 0.128, 22.194], [0.492, 4.26, 21.911], [9.242, 1.491, 23.674], [5.691, 5.529, 19.974], [2.241, 1.496, 23.681], [3.992, 2.792, 23.305], [5.743, 1.493, 23.671], [0.576, 6.939, 19.493], [7.587, 6.837, 19.539], [10.476, 0.88, 17.874], [2.243, 9.188, 23.718], [2.242, 3.94, 23.724], [0.764, 3.452, 18.717], [2.447, 8.221, 19.486], [9.239, 3.936, 23.723], [0.495, 9.514, 21.901], [3.985, 1.542, 21.718], [5.731, 8.09, 19.663], [2.241, 6.745, 23.664], [1.817, 10.393, 16.405], [7.491, 1.538, 21.716], [9.389, 5.612, 20.047], [8.977, 2.969, 19.638], [7.72, 5.335, 18.204], [6.028, 4.418, 16.026], [5.644, 4.542, 18.093], [6.242, 9.443, 15.845], [3.98, 6.79, 21.701], [9.227, 9.634, 18.328], [0.494, 8.038, 23.286], [5.744, 9.184, 23.713], [2.242, 0.134, 22.199], [7.492, 9.511, 21.895], [2.288, 5.71, 19.918], [0.551, 8.601, 17.877], [3.991, 9.515, 21.901], [2.086, 9.88, 18.401], [0.492, 2.791, 23.306], [1.999, 4.451, 17.379], [9.244, 6.741, 23.653], [0.248, 1.865, 19.702], [9.242, 5.372, 22.185], [2.242, 5.378, 22.19], [3.999, 6.884, 19.602], [5.849, 0.291, 19.996], [5.746, 3.938, 23.724], [9.237, 0.362, 20.06], [1.923, 0.591, 19.904], [5.741, 6.744, 23.652], [0.494, 1.543, 21.718], [7.492, 2.789, 23.302], [3.772, 3.809, 17.929], [7.549, 0.311, 18.062], [9.241, 9.181, 23.711], [9.271, 8.096, 19.666], [7.744, 3.431, 15.553], [9.244, 0.128, 22.194], [2.716, 8.229, 15.4], [7.491, 6.784, 21.697], [0.594, 8.723, 15.591], [1.14, 7.789, 12.219], [4.551, 6.467, 17.68], [8.588, 4.866, 14.485], [2.955, 5.064, 15.627], [3.917, 2.762, 15.05], [5.342, 8.927, 11.567], [3.374, 9.788, 15.896], [7.535, 7.136, 15.061], [9.644, 1.783, 14.942], [4.514, 6.637, 15.24], [8.116, 0.18, 13.569], [10.224, 6.972, 15.22], [7.491, 8.238, 17.87], [7.682, 8.504, 16.094], [1.532, 2.875, 16.221], [6.014, 0.228, 14.639], [9.427, 4.431, 18.559], [10.477, 2.115, 16.51], [9.177, 3.334, 16.977], [9.198, 9.358, 16.244]]}, "structure_after_r2SCAN": {"cell_angstrom": [10.5, 10.5, 29.0], "elements": "O O Si Si Si Si O Si O O O Si O O O O O O O O Si Si Si Si O O O O O O O Si O O O O O O Si O Si O O O Si Si Si Si O O Si Si Si O O O Si O O O O O O Si Si Si O O O O O O Hf O O O Hf O Hf O O Hf Hf O Hf O O O O Hf O Hf Hf O O O O O O O O O O O O O O O O Hf O O Hf Hf O Hf O O O O Hf Hf Hf O Hf Hf Hf Hf O O O O O O Hf O O O O Hf Hf O O Hf O O O O Ac Al Al O O Ac O O O Al O Al Al Al O O", "tags": "01000011111001110101001001000010001001101101101111101111101100010011000011211122222122212221112211222121211111121222211212121221121122211211212111111111111111111111", "positions_angstrom": [[1.488, 1.186, 7.075], [3.884, 1.475, 10.088], [5.208, 3.607, 6.419], [2.001, 6.512, 8.64], [0.108, 1.765, 7.77], [2.524, 10.424, 6.849], [0.008, 3.532, 11.287], [9.716, 0.609, 13.558], [3.141, 3.739, 10.91], [3.957, 2.19, 12.761], [6.977, 2.254, 12.2], [10.142, 4.735, 8.07], [2.964, 9.984, 8.368], [9.435, 8.615, 10.69], [4.575, 9.48, 10.187], [4.163, 0.48, 14.789], [0.076, 7.246, 5.276], [9.028, 7.1, 12.866], [6.92, 10.474, 6.288], [5.888, 10.325, 12.687], [5.449, 0.636, 6.622], [6.545, 5.991, 6.561], [4.113, 4.885, 11.442], [3.738, 6.014, 6.284], [5.057, 3.62, 8.036], [6.451, 3.671, 10.075], [7.717, 6.801, 5.805], [5.443, 2.107, 5.942], [2.614, 6.814, 5.452], [1.752, 9.341, 5.918], [2.398, 7.12, 10.092], [5.653, 4.68, 9.099], [9.348, 0.839, 7.26], [1.266, 7.563, 7.644], [6.84, 8.293, 10.875], [9.539, 5.99, 7.249], [3.376, 6.123, 7.869], [3.91, 8.162, 12.302], [9.46, 4.659, 10.82], [9.103, 8.836, 6.391], [7.243, 0.667, 12.158], [0.128, 1.662, 9.405], [10.342, 3.314, 7.289], [9.836, 1.163, 12.026], [6.764, 3.749, 11.645], [9.23, 7.217, 6.205], [3.224, 2.174, 11.366], [8.722, 6.445, 14.336], [4.743, 5.567, 10.123], [9.095, 4.413, 9.267], [0.287, 1.967, 10.993], [4.172, 0.146, 9.247], [2.624, 7.33, 11.688], [8.13, 4.598, 11.754], [10.186, 6.087, 10.871], [3.16, 5.868, 12.334], [10.06, 7.473, 11.683], [7.96, 9.428, 8.485], [1.742, 1.563, 11.506], [7.714, 0.194, 10.714], [6.523, 4.466, 5.993], [3.907, 4.44, 5.856], [3.986, 0.092, 6.102], [7.971, 9.175, 10.118], [1.427, 7.761, 6.027], [8.323, 10.082, 7.058], [6.448, 1.992, 14.973], [5.453, 4.496, 12.374], [5.176, 6.732, 6.094], [1.083, 5.178, 8.68], [6.45, 5.825, 8.212], [5.37, 0.556, 8.241], [7.352, 1.834, 19.222], [6.573, 3.035, 17.794], [7.376, 4.449, 21.573], [0.114, 9.79, 13.771], [5.791, 9.805, 18.046], [0.238, 5.881, 17.656], [7.377, 8.23, 22.952], [0.382, 6.983, 21.37], [3.877, 4.455, 21.582], [5.628, 5.565, 21.856], [3.875, 8.233, 22.958], [3.867, 9.867, 17.353], [5.627, 0.321, 21.864], [0.377, 4.454, 21.582], [9.127, 1.684, 23.344], [5.621, 5.722, 19.683], [2.126, 1.689, 23.352], [3.877, 2.985, 22.976], [5.627, 1.686, 23.342], [0.466, 7.127, 19.18], [7.495, 6.982, 19.2], [10.483, 0.964, 17.636], [2.127, 9.381, 23.389], [2.127, 4.133, 23.395], [0.71, 3.665, 18.613], [2.314, 8.422, 19.224], [9.123, 4.129, 23.394], [0.38, 9.708, 21.572], [3.869, 1.736, 21.389], [5.618, 8.313, 19.345], [2.125, 6.938, 23.335], [1.666, 10.471, 16.082], [7.375, 1.731, 21.387], [9.265, 5.79, 19.735], [8.881, 3.151, 19.383], [7.654, 5.485, 17.85], [5.729, 4.62, 15.792], [5.469, 4.744, 17.837], [6.123, 9.568, 15.684], [3.865, 6.984, 21.372], [9.13, 9.772, 18.03], [0.379, 8.231, 22.957], [5.629, 9.377, 23.384], [2.127, 0.327, 21.87], [7.377, 9.704, 21.566], [2.218, 5.882, 19.535], [0.451, 8.71, 17.624], [3.875, 9.708, 21.572], [1.946, 10.074, 18.1], [0.377, 2.984, 22.976], [1.992, 4.64, 17.312], [9.128, 6.934, 23.324], [0.147, 2.024, 19.409], [9.127, 5.565, 21.856], [2.126, 5.571, 21.861], [3.891, 7.159, 19.297], [5.742, 0.562, 19.61], [5.63, 4.131, 23.395], [9.072, 0.555, 19.738], [1.827, 0.747, 19.638], [5.625, 6.937, 23.322], [0.379, 1.736, 21.389], [7.377, 2.982, 22.972], [3.739, 3.811, 17.85], [7.483, 0.479, 17.714], [9.126, 9.374, 23.382], [9.163, 8.268, 19.393], [7.467, 3.524, 15.74], [9.128, 0.321, 21.865], [2.609, 8.278, 15.186], [7.375, 6.978, 21.368], [0.505, 8.692, 15.358], [1.125, 7.748, 12.213], [4.417, 6.563, 17.441], [8.337, 4.879, 14.516], [2.824, 5.198, 15.538], [3.774, 2.895, 14.975], [5.344, 8.94, 11.553], [3.226, 9.86, 15.619], [7.364, 7.244, 14.839], [9.885, 1.711, 14.709], [4.438, 6.684, 14.854], [8.104, 0.214, 13.486], [10.034, 6.972, 15.153], [7.407, 8.393, 17.6], [7.588, 8.634, 15.82], [1.562, 2.988, 16.2], [5.88, 0.372, 14.502], [9.394, 4.575, 18.277], [10.508, 2.205, 16.25], [9.243, 3.398, 16.774], [9.115, 9.465, 15.972]]}, "run_times": ["melt and quench of 2 cells with the learned potential PET-MAD, 64 runs (164 atoms): 2,962 to 7,570 s each on 4 vCPUs (AMD EPYC).", "r²SCAN relaxation, 128 runs (164 atoms): 256 to 1,338 s each on 16 vCPUs (AMD EPYC, Intel Xeon).", "HSE06 single point, 4 runs (164 atoms): 573 to 1,251 s each on 16 vCPUs (AMD EPYC, Intel Xeon)."]}